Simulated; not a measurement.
{"formula": "Na3UO4", "space_group": "P2/c", "property": "Bader charges", "method": {"name": "r²SCAN+U (U = 1 eV on uranium), with Bader's analysis of the density", "program": "our DFT code", "known_error": "In our tests on over 100 crystals, our DFT code's and VASP's mean charges of an element differed by 0.01 e in the median, and by about 0.3 e at most, in perchlorates, where our DFT code's match a calculation with all the electrons."}, "notes": ["A Bader charge is not an oxidation state: in a salt it's usually smaller, and in an alloy it also counts how the atoms share the space.", "Our own script averages the atoms' charges, and gives any maximum of the density on a bond between two like atoms of a non-metal or metalloid to those atoms.", "The values leave out spin–orbit coupling.", "The remaining notes are on the crystal's structure and ground state.", "The ground state's moments on uranium are the spins alone, without the orbital moments that spin–orbit coupling brings. The real moments on uranium, and their order, may be quite different, or they may vanish.", "In our tests on UO₂, CeO₂ and CeF₃, the gap in r²SCAN+U was about 1 to 3 eV too narrow (against the measured gaps in Chen and Kaltsoyannis, J. Phys. Chem. C 126, 11426, 2022; Lukens et al., Chemical Science, 2023; and Itoh et al., Journal of Luminescence, 2009).", "With spin–orbit coupling a gap in r²SCAN+U is usually too narrow, so it needn't be nearer the real one than the gap without.", "r²SCAN+U can choose the wrong magnetic order, or give one to a crystal that really has none."], "caution": "The crystal's structure or ground state is in some doubt; see the notes after the results.", "values": {"mean_charges_e": {"Na": 0.87, "U": 2.71, "O": -1.33}, "mean_basin_volumes_Å3": {"Na": 8.4, "U": 15.8, "O": 17.0}}, "structure": {"cell": {"a": 5.836, "b": 6.75, "c": 5.906, "beta": 110.49}, "sites": [["Na", "2e", 0, 0.0957, 0.25], ["Na", "2e", 0, 0.6327, 0.25], ["Na", "2f", 0.5, 0.8771, 0.25], ["U", "2f", 0.5, 0.3605, 0.25], ["O", "4g", 0.2689, 0.15, 0.0332], ["O", "4g", 0.2924, 0.4026, 0.5049]], "relaxed_in": "r²SCAN+U (U = 1 eV on uranium)", "starting_structure": "a calculated one from the Alexandria database"}, "ground_state": {"method": "r²SCAN+U", "program": "our DFT code", "energy_above_hull_meV_per_atom": 6, "magnetic_order": "antiferromagnetic"}, "notes_on_the_results": {"notes": ["The remaining notes are on the crystal's structure and ground state.", "The crystal lies 6 meV per atom above another structure of this formula, one built by analogy with a form of Na₃NpO₄, in space group Fmmm."]}, "run_times": {"this_property": ["Our DFT code, r²SCAN+U single point with Bader charges (16 atoms, 192 k-points, spin-polarised): 69 s on 16 vCPUs (Intel Xeon)."]}}